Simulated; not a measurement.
{"material": "P6₃/mcm Hf₅Si₃(10-10) on Pm-3m NdHg(110)", "family": "joints between two conductors", "design": {"substrate": "NdHg", "film": "Hf5Si3", "fit": 1}, "method": "One abrupt interface between two stoichiometric slabs in vacuum, at 0 K, with the film strained to the substrate. Indices are on the axes of each space group's standard setting. Each crystal was relaxed beforehand in r²SCAN+rVV10 in VASP. The learned potential PET-MAD ranked its faces and endings, and with D3 chose the arrangement, and but for magnetic metals and some other magnets set the film's thinning and inner displacements and each slab's far face, which DFT holds as they are. r²SCAN+rVV10 in our DFT code (PAW, 480 eV, dipole correction) relaxed up to 6 Å on each side of the interface, and the same atoms of each slab alone, for up to three pairs of endings. The values are those of the pair with the highest work of separation less the cost of its two cuts, which is the potential's less what the bare slabs gain in DFT.", "check_against_measurements": {"summary": "The works were compared with published values for 30 pairs. The 6 pairs of solid elements, whose values rest on estimated surface energies, were 0.27 J/m² off (root mean square), but the 24 of a metal on a carbide, nitride or boride, mostly measured as liquid drops and then raised by 28% (the median by which the solid metals' calculated surface energies exceed their liquids' measured surface tensions), were 1.3 J/m² too high on average, and their differences hardly beat predicting none (1.15 against 1.26 J/m²). The work functions of 41 faces, nearly all of elements, were 0.31 eV off, and 0.11 eV too low on average. Works between other compounds, and the distance, are unchecked. About a fifth of the library was added after this comparison: most of its magnets, ordered alloys and semimetals, every crystal of over 24 atoms, and those with Pr, Nd or a noble gas.", "properties": {"work of separation": {"bar": "missed, with an error in a change of 1.18 J/m², against a bar of 0.45 and 1.44 for predicting no change", "least_change_taken_as_resolved": "1.45 J/m²"}, "contact potential": {"bar": "missed, with an error in a change of 0.41 eV, against a bar of 0.30 and 0.82 for predicting no change", "least_change_taken_as_resolved": "0.45 eV"}}}, "warnings": ["The 4f electrons of Nd are held in the core, as for a trivalent atom, by pslibrary's PAW files with an added f projector that was set by agreement with VASP.", "Nothing tests how far the two crystals would react in time, or whether this interface could be grown. Other faces, endings or oxygen contents can give very different values."], "caution": "Some of these results are doubtful; see the notes after them.", "substrate": {"formula": "NdHg", "space_group": "Pm-3m", "lattice_lengths_A": [3.8, 3.8, 3.8], "face": "(110)", "cells_in_the_ending": 1, "outer_planes_before_relaxing": "NdHg, NdHg at 2.7 Å", "on_the_relaxed_bare_face": "each element's outermost atom lies at a depth of 0.0 Å for Nd and 0.0 Å for Hg", "bare_work_function_eV": 3.48}, "film": {"formula": "Hf5Si3", "space_group": "P6_3/mcm", "lattice_lengths_A": [7.846, 7.846, 5.456], "face": "(10-10)", "cells_in_the_ending": 1, "outer_planes_before_relaxing": "Hf₂, Hf₂ at 0.5 Å, Si₂ at 0.9 Å, Si₂ at 2.4 Å", "on_the_relaxed_bare_face": "each element's outermost atom lies at a depth of 0.0 Å for Hf and 0.8 Å for Si", "note": "The lattice lengths are the unstrained crystal's, and the bare levels the strained film's.", "bare_work_function_eV": 4.08}, "fit": "1 cell of Hf₅Si₃(10-10) on 2 of NdHg(110), with [0001] along [1-10], in 40.8 Å² and 52 atoms; the film is strained by −1.5% and −3.1% in the plane and +1.6% along its normal", "values": {"work_of_separation_J_per_m2": 2.81, "shortest_distance_across_A": 2.94, "contact_potential_eV": 0.6}, "standard_errors": {}, "definitions": {"work_of_separation_J_per_m2": "The energy to part the interface into two relaxed slabs, with the film still strained.", "shortest_distance_across_A": "The shortest distance between an atom of the substrate and one of the film.", "contact_potential_eV": "The film's work function less the substrate's, on the bare faces that join."}, "search": ["the learned potential PET-MAD, with D3's dispersion, relaxed 30 placings of 3 pairs of endings, and has a work of separation of 2.87 J/m² for this one", "NdHg ends, before relaxing and in one cell of its face, in NdHg, NdHg at 2.7 Å", "Hf₅Si₃ ends, before relaxing and in one cell of its face, in Hf₂, Hf₂ at 0.5 Å, Si₂ at 0.9 Å, Si₂ at 2.4 Å", "the potential has no spin, and was given La in place of Nd"], "other_endings": ["in the same DFT with Hf₅Si₃ ending in Si₂, Hf₂ at 0.4 Å, Hf₂ at 0.9 Å, Hf₂Si₂ at 2.7 Å, which ranks 0.32 J/m² behind: contact potential +1.03 eV and work of separation 2.36 J/m², with a bare work function of 4.51 eV for Hf₅Si₃ and Si–Hg nearest across (its joined cell's furthest atom, of Nd, moved 0.54 Å; less sure, for a slab that may have changed form)", "in the same DFT with Hf₅Si₃ ending in Hf₂Si₂, Hf₂ at 1.7 Å, Hf₂ at 2.3 Å, Si₂ at 2.7 Å, which ranks 0.55 J/m² behind: contact potential +0.33 eV and work of separation 2.27 J/m², with a bare work function of 3.80 eV for Hf₅Si₃ and Si–Hg nearest across (its joined cell's furthest atom, of Hg, moved 0.60 Å; less sure, for a slab that may have changed form)"], "bonding": "shortest distance across 2.94 Å (Hf–Hg, the film's atom first); contacts within 1.17 times their covalent radii and 0.7 Å of both atoms' shortest: Hf–Hg 14.7 per nm² at 2.94–3.39 Å, Si–Nd 2.4 per nm² at 3.09 Å, Hf–Nd 14.7 per nm² at 3.29–3.67 Å", "structure": {"cell_A": [[0.0, 5.374, 0.0], [-7.6, 0.0, 0.0], [0.0, 0.0, 40.32]], "symbols": "Nd Hg Nd Hg Nd Hg Nd Hg Nd Hg Nd Hg Nd Hg Nd Hg Nd Hg Nd Hg Hf Hf Si Si Hf Hf Hf Hf Si Si Si Si Hf Hf Hf Hf Hf Hf Si Si Hf Hf Hf Hf Si Si Si Si Hf Hf Hf Hf", "substrate_atoms": 20, "positions_from_the_learned_potential_A": [[-3.8, 5.36, 7.32], [-1.9, 2.67, 7.57], [-3.8, 2.68, 10.3], [-1.89, 5.37, 10.02], [-3.8, 0.0, 13.03], [-1.9, 2.69, 13.03], [-3.95, 2.71, 15.83], [-1.79, 0.01, 15.62], [-3.64, 5.34, 18.19], [-2.1, 2.66, 19.07], [-0.0, 5.36, 7.32], [-5.7, 2.67, 7.57], [-7.6, 2.68, 10.3], [-5.69, 5.37, 10.02], [0.0, 0.0, 13.03], [-5.7, 2.69, 13.03], [-0.18, 2.69, 16.29], [-5.86, 0.02, 15.69], [-7.28, 5.35, 18.75], [-5.43, 2.66, 18.82], [-6.66, 5.34, 32.88], [-2.83, 2.66, 32.88], [-3.94, 5.35, 33.0], [-5.55, 2.65, 32.99], [-1.92, 5.34, 31.29], [-7.57, 2.66, 31.29], [-4.74, 1.31, 30.71], [-4.74, 4.0, 30.71], [-2.42, 2.66, 30.29], [-7.07, 5.34, 30.29], [-3.26, 5.35, 28.8], [-6.23, 2.66, 28.8], [-0.94, 1.31, 28.38], [-0.94, 4.0, 28.38], [-3.77, 2.66, 27.86], [-5.72, 5.34, 27.87], [-2.9, 5.34, 26.11], [-6.59, 2.66, 26.11], [-0.13, 5.35, 26.11], [-1.75, 2.65, 26.11], [-5.74, 5.35, 24.34], [-3.79, 2.66, 24.41], [-0.95, 1.31, 23.84], [-0.95, 4.0, 23.84], [-6.21, 2.66, 23.43], [-3.29, 5.35, 23.43], [-7.11, 5.34, 21.87], [-2.46, 2.66, 21.99], [-4.77, 1.31, 21.45], [-4.76, 4.01, 21.46], [-7.56, 2.66, 21.06], [-1.98, 5.34, 21.06]], "relaxed_positions_A": [[-3.8, 5.36, 7.32], [-1.9, 2.67, 7.57], [-3.8, 2.68, 10.3], [-1.89, 5.37, 10.02], [-3.8, 0.0, 13.03], [-1.9, 2.69, 13.03], [-4.07, 2.68, 15.75], [-1.82, -0.01, 15.51], [-3.56, 5.36, 18.11], [-2.1, 2.67, 18.95], [-0.0, 5.36, 7.32], [-5.7, 2.67, 7.57], [-7.6, 2.68, 10.3], [-5.69, 5.37, 10.02], [0.0, 0.0, 13.03], [-5.7, 2.69, 13.03], [-0.29, 2.68, 16.24], [-5.89, -0.01, 15.65], [-7.17, 5.36, 18.68], [-5.4, 2.67, 18.68], [-6.66, 5.35, 32.8], [-2.83, 2.67, 32.8], [-3.94, 5.35, 32.91], [-5.55, 2.66, 32.91], [-1.92, 5.35, 31.2], [-7.57, 2.67, 31.2], [-4.75, 1.32, 30.62], [-4.74, 4.01, 30.62], [-2.42, 2.67, 30.2], [-7.07, 5.35, 30.2], [-3.26, 5.35, 28.72], [-6.23, 2.67, 28.72], [-0.94, 1.32, 28.3], [-0.94, 4.01, 28.29], [-3.77, 2.66, 27.78], [-5.72, 5.35, 27.78], [-2.9, 5.35, 26.02], [-6.59, 2.67, 26.02], [-0.14, 5.36, 26.02], [-1.76, 2.66, 26.02], [-5.74, 5.35, 24.26], [-3.8, 2.67, 24.34], [-0.95, 1.32, 23.74], [-0.95, 4.01, 23.74], [-6.21, 2.67, 23.32], [-3.3, 5.35, 23.34], [-7.09, 5.35, 21.77], [-2.46, 2.67, 21.92], [-4.74, 1.31, 21.32], [-4.74, 4.02, 21.32], [-7.57, 2.67, 20.97], [-1.99, 5.35, 21.0]], "largest_force_eV_per_A": 0.048}, "notes_on_the_results": {"warnings": ["In the joined cell, through much of the slab of NdHg, some distances between neighbours have changed by about 0.3 Å beyond any strain, so it may no longer have the structure that is named."]}, "run_times": ["structure search with the learned potential PET-MAD and D3 (52 atoms): 107 s on 16 vCPUs (AMD EPYC).", "r²SCAN+rVV10 relaxation of a slab in our DFT code, 7 runs (20 to 52 atoms): 44 to 182 s each on 16 vCPUs (AMD EPYC, Intel Xeon).", "r²SCAN+rVV10 single point of a slab in our DFT code, 7 runs (20 to 52 atoms): 15 to 239 s each on 16 vCPUs (AMD EPYC, Intel Xeon)."]}